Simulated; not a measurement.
{"formula": "FrCuNpSe3", "space_group": "Cmcm", "property": "Mössbauer parameters", "of": {"nucleus": "237Np"}, "method": {"name": "r²SCAN+rVV10", "program": "dft", "known_error": "In our tests its isomer shifts missed 6 measured ones by 6 mm/s on average, of a range of 92."}, "notes": ["The parameters are for atoms at rest. They are calculated with harder PAW data than usual. Velocities are for the γ ray of 59.54 keV. The coupling is eQVzz, for the ground level's tabulated quadrupole moment Q of +3886 mb (Stone, IAEA, INDC(NDS)-0833, 2021).", "The isomer shift is against NpAl₂, from the density at the nucleus by a straight line that is fitted to the measured shifts of 6 sites. So few sites, of which only one is in a metal, make the known error itself unsure. The one of Np(VI) was missed by 16 mm/s when it was left out of the fit. We haven't compared this nucleus's calculated couplings with measured ones.", "Spin–orbit coupling is left out, which can move the gradients at and beside Np. In our tests it moved some heavy elements' by next to nothing, and Bi's in Bi₂Se₃ by over half.", "The gradients are those of the magnetic state, whose order, uneven filling of the orbitals or slight distortion can give a site a gradient or an asymmetry that the structure's symmetry forbids.", "The remaining notes are on the crystal's structure and ground state.", "Nearly all the compounds of Fr from which the hull is built are copies of like elements' compounds, so a missing competing phase is likelier than usual.", "A partly filled 5f shell has several states in r²SCAN, and a calculation can end in one that is up to 0.1 eV per atom above the lowest, with another gap and another ranking of the magnetic orders.", "The ground state's moments on neptunium are the spins alone, without the orbital moments that spin–orbit coupling brings. The real moments on neptunium, and their order, may be quite different, or they may vanish.", "r²SCAN puts the filled 5f levels of neptunium too high and the empty ones too low, so the real gap may be much wider than r²SCAN's.", "r²SCAN+rVV10 can choose the wrong magnetic order, or give one to a crystal that really has none."], "structure": {"cell": {"a": 4.129, "b": 16.037, "c": 10.698}, "sites": [["Fr", "4c", 0, 0.2588, 0.25], ["Cu", "4c", 0, 0.5344, 0.25], ["Np", "4a", 0, 0, 0], ["Se", "4c", 0, 0.9469, 0.25], ["Se", "8f", 0, 0.3849, 0.5587]], "relaxed_in": "r²SCAN+rVV10", "starting_structure": "a guess, made by putting other elements into another crystal's structure, with its cell estimated from like compounds, by learned potentials and a fit to DFT's volumes"}, "values": {"sites": {"Np": {"isomer_shift_mm_per_s": 3, "quadrupole_coupling_mm_per_s": null}}}, "ground_state": {"method": "r²SCAN+rVV10", "program": "dft", "energy_above_hull_meV_per_atom": 0, "magnetic_order": "antiferromagnetic"}, "notes_on_the_results": {"notes": ["At Np the calculation gives a quadrupole coupling eQVzz of +16.77 mm/s, from Vzz = +8.57 at 35° to its shortest bond (to Se) and η = 0.86, with Vzz in 10²¹ V/m².", "No quadrupole coupling is given as a value, since the f shell may be partly filled, and this calculation can't be relied on for which of its orbitals are filled.", "No hyperfine field is given, since at Np it usually comes mostly from the 5f electrons' orbital moment, which needs spin–orbit coupling."]}, "run_times": {"this_property": ["r²SCAN+rVV10 single point with electric field gradients (12 atoms, 108 k-points, spin-polarised, 800 eV cutoff): 6.5 min on 16 vCPUs (Intel Xeon)."]}}